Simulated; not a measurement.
{"formula": "K3EuSi2O7", "space_group": "P6_3/mmc", "property": "Bader charges", "method": {"name": "r²SCAN, with Bader's analysis of the density", "program": "our DFT code", "known_error": "In our tests on over 100 crystals, our DFT code's and VASP's mean charges of an element differed by 0.01 e in the median, and by about 0.3 e at most, in perchlorates, where our DFT code's match a calculation with all the electrons."}, "notes": ["Sites are numbered by element in the order of the structure's list, and are given only where an element's atoms differ by 0.05 e or more.", "A Bader charge is not an oxidation state: in a salt it's usually smaller, and in an alloy it also counts how the atoms share the space.", "Our own script averages the atoms' charges, and gives any maximum of the density on a bond between two like atoms of a non-metal or metalloid to those atoms.", "The remaining notes are on the crystal's structure and ground state.", "r²SCAN puts Eu's filled 4f levels too high, which narrows the gap of a compound of divalent Eu or closes it, and its volume can be 5% too small. It also binds trivalent Eu too weakly, by about 0.6 eV for each Eu atom beyond its usual error, in our test against measurement.", "Beside the open 4f shell of trivalent Ce, Eu or Yb, the gap in r²SCAN usually opens at the 4f levels, and was 4 to 8 times too narrow in our tests on five oxides.", "r²SCAN can choose the wrong magnetic order, or give one to a crystal that really has none."], "caution": "The crystal's structure or ground state is in some doubt; see the notes after the results.", "structure": {"cell": {"a": 5.842, "c": 14.221}, "sites": [["K", "2b", 0, 0, 0.25], ["K", "4f", "1/3", "2/3", 0.587], ["Eu", "2a", 0, 0, 0], ["Si", "4f", "1/3", "2/3", 0.1341], ["O", "2c", "1/3", "2/3", 0.25], ["O", "12k", 0.1812, 0.3624, 0.0981]], "relaxed_in": "r²SCAN", "starting_structure": "a guess, made by putting other elements into another crystal's structure, and relaxing or resizing it with learned potentials"}, "values": {"mean_charges_e": {"K": 0.85, "Eu": 2.16, "Si": 3.31, "O": -1.62}, "charges_of_unlike_sites_e": {"O1": -1.72, "O2": -1.6}, "mean_basin_volumes_Å3": {"K": 19.6, "Eu": 14.8, "Si": 2.8, "O": 17.4}}, "ground_state": {"method": "r²SCAN", "program": "our DFT code", "energy_above_hull_meV_per_atom": 0, "magnetic_order": "ferromagnetic", "kind_of_order_is_decided_in_this_method": false}, "notes_on_the_results": {"notes": ["The basins leave out 4% of the cell, where the density is under 0.001 electrons per bohr³.", "The remaining notes are on the crystal's structure and ground state.", "Its Eu has a moment of about 6 μB, which marks it as trivalent, or nearly so. The real trivalent ion has no moment in its ground state, since its orbital moment, which is left out here, cancels its spin. r²SCAN also puts its one empty majority-spin 4f level at or just above the Fermi level, which closes any real gap or makes it far too narrow.", "The magnetic order is undecided, since the lowest states are too close to rank with confidence.", "The gap depends on the order: in r²SCAN and on the same k-points, another state, with opposed spins and no net moment, has a gap that is 0.06 eV wider."]}, "run_times": {"this_property": ["Our DFT code, r²SCAN single point with Bader charges (26 atoms, 147 k-points, spin-polarised): 47 s on 16 vCPUs (Intel Xeon)."]}}